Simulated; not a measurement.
{"material": "amorphous Ge₂₀Sb₁₂Se₆₈", "nominal_atomic_percent": {"Ge": 20.0, "Sb": 12.0, "Se": 68.0}, "how_its_cells_were_made": "A learned potential (a NEP) cooled 6 melts of about 100 atoms (starting temperature 1200 K) at 0.7 K/ps, under 0.3 GPa, and another, PET-MAD, annealed them. VASP, in r²SCAN+rVV10 without spin, then relaxed each glass's atoms and volume at 0 K. The melts were cooled under a load, which was chosen to bring six trial glasses near their measured densities. So fast a quench leaves more disorder than a real glass has, and the composition may really crystallise or unmix.", "cell": "Number 4 of 6. One cell's values scatter about the glass's.", "atoms_in_the_cell": {"Ge": 20, "Sb": 12, "Se": 68}, "structure": {"method": "A learned potential's quench, last relaxed in r²SCAN+rVV10 by our DFT code.", "cubic_cell_side_angstrom": 14.455, "positions_angstrom": {"Ge": [[5.54, 12.09, 4.71], [5.16, 0.78, 8.76], [3.82, 4.01, 6.71], [10.49, 6.65, 3.25], [3.82, 6.19, 13.75], [2.68, 8.28, 1.84], [7.89, 5.17, 8.31], [4.37, 7.21, 8.03], [8.52, 9.87, 3.81], [10.65, 11.46, 1.34], [10.3, 8.25, 6.46], [4.01, 12.96, 11.72], [6.56, 8.73, 12.12], [3.81, 10.12, 7.04], [12.4, 0.77, 6.09], [10.89, 4.34, 6.07], [0.06, 4.75, 11.1], [7.93, 2.0, 10.66], [5.75, 0.82, 2.77], [3.14, 0.68, 0.49]], "Sb": [[13.81, 10.41, 0.47], [0.24, 3.89, 7.3], [11.28, 3.65, 12.94], [0.84, 1.39, 3.56], [14.35, 1.54, 12.5], [13.48, 10.25, 6.91], [12.89, 13.39, 9.44], [13.65, 7.76, 9.78], [9.3, 7.58, 13.73], [11.39, 13.64, 12.85], [12.18, 3.39, 2.56], [6.39, 2.15, 14.01]], "Se": [[8.59, 7.86, 2.47], [5.39, 5.95, 1.07], [0.21, 7.97, 7.42], [3.93, 2.21, 3.35], [2.33, 11.55, 14.26], [8.4, 7.47, 11.29], [0.29, 3.57, 2.25], [7.24, 0.21, 7.7], [3.2, 11.98, 4.17], [6.76, 4.65, 13.3], [1.74, 7.03, 0.11], [11.63, 13.16, 6.91], [8.76, 1.58, 12.83], [11.63, 1.95, 0.43], [2.2, 11.75, 6.31], [1.96, 4.34, 5.32], [1.12, 2.73, 10.42], [8.5, 14.4, 9.65], [9.4, 4.81, 4.3], [5.59, 2.36, 10.48], [4.36, 7.07, 2.93], [13.78, 4.6, 13.33], [5.68, 4.87, 5.48], [12.67, 12.73, 0.93], [4.97, 13.73, 1.14], [10.15, 11.58, 3.68], [11.22, 9.59, 8.15], [6.73, 7.23, 8.57], [9.06, 4.01, 10.03], [8.72, 5.12, 0.12], [10.57, 2.16, 6.9], [3.45, 4.09, 12.82], [12.08, 1.86, 11.17], [5.83, 11.38, 6.93], [3.7, 9.18, 9.22], [6.16, 12.39, 12.6], [12.68, 0.56, 3.73], [2.59, 11.06, 11.97], [14.13, 13.42, 12.08], [3.78, 13.38, 9.39], [1.34, 6.71, 10.88], [3.83, 10.23, 1.04], [7.51, 2.14, 1.89], [0.01, 1.27, 7.1], [1.09, 14.36, 1.38], [11.54, 9.28, 0.99], [10.99, 12.14, 10.77], [14.45, 11.3, 9.06], [3.7, 1.65, 7.06], [0.21, 10.76, 2.9], [7.12, 3.56, 6.79], [6.38, 10.59, 3.05], [7.22, 9.01, 14.35], [3.09, 0.55, 12.57], [0.91, 8.58, 3.43], [12.66, 5.29, 9.72], [11.93, 5.9, 1.54], [6.68, 10.84, 10.93], [6.72, 14.18, 4.63], [8.13, 9.02, 6.0], [3.68, 3.01, 0.91], [11.8, 8.03, 4.67], [4.46, 7.65, 11.9], [3.52, 5.13, 8.78], [10.17, 6.08, 7.73], [13.09, 4.81, 5.44], [9.24, 12.32, 14.2], [3.9, 8.05, 5.86]]}}, "density": {"method": "The volume that VASP's r²SCAN+rVV10 gave after the learned potential's quench.", "known_error": "It was about 4% under the measured density in 32 chalcogenide glasses and films.", "g_per_cm3": 4.55}, "thermal_conductivity": {"method": "Calculated by the harmonic theory of Allen and Feldman, in r²SCAN+rVV10 without spin, by our plane-wave PAW DFT code. That relaxed the cell's atoms again at its volume, to 0.003 eV/Å, and found its force constants by perturbation theory, at 300 eV and Γ. They were interpolated to 4×4×4 wavevectors, with the long-ranged forces of the Born charges. A mode's diffusivity sums its couplings to the others by the heat flux, and we gave that sum's delta function a Gaussian's standard deviation of 0.38 meV, which is four spacings of the lower half of the modes. The modes have Bose–Einstein statistics, and the structure is frozen at every temperature. Anharmonicity, the long free paths of sound waves, any electrons' heat and a film's interfaces are left out.", "known_error": "It usually reads low, and it failed its check on changes. For about 35 chalcogenide glasses and films at room temperature, it gave a median of about 0.75 of the measured value, and 0.6 to 1.15 for eight in ten. Most bulk selenides read about 0.7, as did Ge₂Sb₂Te₅, the best-measured film, while one laboratory's films and two Te-rich glasses mostly read high. It followed the changes among bulk Ge–Ga–Se glasses, but among like tellurides it did worse than assuming none. Other temperatures are unchecked, and many such glasses soften or crystallise below 600 K.", "at_300_k_w_per_m_k": 0.159, "along_x_y_and_z_at_300_k_w_per_m_k": [0.14, 0.172, 0.164], "by_temperature_w_per_m_k": {"100 K": 0.141, "150 K": 0.151, "200 K": 0.155, "250 K": 0.157, "300 K": 0.159, "400 K": 0.16, "500 K": 0.161, "600 K": 0.161}}, "dielectric_response": {"method": "Perturbation theory in r²SCAN+rVV10 by our DFT code, on one shifted k-point, with the ions' part from the harmonic modes at Γ. One soft mode can dominate that part in a cell.", "known_error": "These weren't checked against measurements, and defect levels in a quenched cell's gap can inflate them. In 99 chalcogenide cells the electronic constant was a median 6% above that of a method in VASP, and the static one 9%.", "electronic_dielectric_constant": 7.78, "static_dielectric_constant": 14.0, "mean_born_charges_e": {"Ge": 2.58, "Sb": 3.01, "Se": -1.29}}, "run_times": ["r²SCAN+rVV10 relaxation, perturbation theory with a field and Allen–Feldman sums in our DFT code (100 atoms): 1,160 s on 16 vCPUs (AMD EPYC)."]}